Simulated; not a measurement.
{"formula": "ZnVF6", "space_group": "C2/m", "property": "effective masses", "method": {"name": "r²SCAN+U without spin–orbit coupling or phonons, as the bare bands' conductivity masses, averaged over each edge's carriers at 300 K", "program": "The DFT code and BoltzTraP2 26.3.1"}, "notes": ["A carrier's mass is the harmonic mean over directions.", "The distance to the next band is the least at one k-point, among the states within 0.1 eV of the edge.", "A density-of-states mass is that of one band with both spins which would hold as many carriers.", "The moments are held in their order, which a real crystal may have lost at 300 K. Another order, even of nearly the same energy, can halve or double a heavy mass.", "Values are capped at 50 mₑ. A heavier mass is only rough, and the interpolation's noise can make it far too light.", "These masses can depend strongly on the U, and with the same U two codes differed by a quarter in one of our tests. Real carriers in such a crystal may hop as small polarons, which are left out.", "Coordinates of k are in the reciprocal axes of the conventional cell.", "The remaining notes are on the crystal's structure and ground state.", "In our tests on five chlorides and bromides, the gap in r²SCAN with a U was up to 1.5 eV too narrow. We have tested no fluoride, whose gap may be several eV too narrow.", "r²SCAN+U can choose the wrong magnetic order, or give one to a crystal that really has none.", "A U can give moments to a compound with one d electron that really has none, as it does the metal SrVO₃, and VO₂, whose ions really pair."], "caution": "Some of these results are doubtful; see the notes after them.", "structure": {"cell": {"a": 8.975, "b": 5.497, "c": 5.164, "beta": 124.89}, "sites": [["Zn", "2a", 0, 0, 0], ["V", "2d", 0, 0.5, 0.5], ["F", "4i", 0.2592, 0, 0.1456], ["F", "8j", 0.0549, 0.2604, 0.3198]], "relaxed_in": "r²SCAN+U (U = 1 eV on V)", "starting_structure": "a calculated one from the Alexandria database"}, "values": {"electron_mass_mₑ": 27, "electron_masses_by_direction_mₑ": {"at 17° from the normal to the ab plane": 18, "along b": 24, "at 17° from a": "over 50"}, "electron_density_of_states_mass_mₑ": 21, "effective_density_of_conduction_states_at_300_K_per_cm3": 2.3e+21, "conduction_bottom_at": "zone-boundary point k = (1, 0, −0.5)", "distance_to_the_next_conduction_band_of_its_spin_eV": 0.0, "distance_to_the_conduction_bottom_of_the_other_spin_eV": 0.73, "hole_mass_mₑ": 21, "hole_masses_by_direction_mₑ": {"at 21° from the normal to the ab plane": 14, "along b": 23, "along [10−1]": 32}, "hole_density_of_states_mass_mₑ": 19, "effective_density_of_valence_states_at_300_K_per_cm3": 2.1e+21, "valence_top_at": "near k = (0.79, 0.38, −0.5)", "distance_to_the_next_valence_band_of_its_spin_eV": 1.87, "distance_to_the_valence_top_of_the_other_spin_eV": 1.93}, "ground_state": {"method": "r²SCAN+U", "program": "dft", "energy_above_hull_meV_per_atom": 5, "magnetic_order": "ferromagnetic", "kind_of_order_is_decided_in_this_method": false}, "notes_on_the_results": {"notes": ["Electrons, whose edge lies at the zone-boundary point k = (1, 0, −0.5): 18.1 mₑ at 17° from the normal to the ab plane, 24.3 along b and 66 at 17° from a, with a harmonic mean of 26.9. Their density-of-states mass, that of one band with both spins which would hold as many carriers as all their valleys do, is 20.6 mₑ. At the edge's own wavevector, the next band of its spin lies 0.02 eV higher. Among the states within 0.1 eV of the edge, that vertical distance falls to zero. The other spin's edge lies about 0.73 eV higher.", "The gap of these bands, 1.42 eV, is well under HSE06's, 3.34, but HSE06 can overstate the gaps of such compounds, so either may be the nearer.", "The remaining notes are on the crystal's structure and ground state.", "The crystal lies 5 meV per atom above another structure of this formula, one from the Materials Project in space group P-1.", "The magnetic order is undecided, since the lowest states are too close to rank with confidence."], "on_the_method": {"known_error": "We have no test on magnets or on bands as narrow as its electrons' and holes', whose masses depend strongly on the functional and the U, and whose real carriers often hop as small polarons."}}, "run_times": {"this_property": ["r²SCAN+U single point with band energies, 5 runs (8 atoms, 384 k-points, spin-polarised): from 8 s (bands at 150 k-points) to 29 s (bands at 320 k-points) on 16 vCPUs (AMD EPYC), summing to 79 s.", "BoltzTraP2, band interpolation and Boltzmann transport (8 atoms, 3 bands, 410 irreducible k-points): 5 s on 4 vCPUs (Intel Xeon).", "Together these used 21 vCPU-minutes."]}}